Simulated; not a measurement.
{"formula": "KCdPuTe3", "space_group": "Cmcm", "property": "relaxed structure and formation energy", "method": {"name": "r²SCAN+rVV10", "program": "dft", "known_error": "On compounds of Pa to Cm in our tests, with or without rVV10, it missed over 50 measured formation enthalpies by 0.07 to 0.08 eV per atom and 147 volumes by 2.2% on average."}, "notes": ["A learned potential took the relaxation's first steps, and DFT finished it. No distortion of lower symmetry was looked for, except any that an order of spins or orbitals brings, so the crystal may be unstable against one.", "The values with spin–orbit coupling rest on a further run, with no atom moved and the spins started along c. All the others leave it out. With Pa to Cm we haven't tested the coupling's effect on the formation energy against measurement, and it can differ much between functionals and between programs.", "The hull is built from a list of measured and predicted phases of these elements, in the same method. Most of those were relaxed by a learned potential and then loosely by DFT, which in a few left the potential's cell as it was.", "In our tests the cohesive energies of Th to Cm missed by up to 1 eV per atom.", "The density takes Pu's mass number as 244.", "A label such as Te1 counts that element's sites, in the structure's order.", "The formation energy is relative to bcc K, hcp Cd, distorted δ-Pu (not its usual form, antiferromagnetic in r²SCAN+rVV10, unlike the real metal) and trigonal Te.", "Our list of phases has no other structure of this formula, so none was compared.", "A partly filled 5f shell has several states in r²SCAN, and a calculation can end in one that is up to 0.1 eV per atom above the lowest, with another gap and another ranking of the magnetic orders.", "The moments on plutonium are the spins alone, without the orbital moment, which opposes the spin and is usually as large or larger. The real moments on plutonium, and their order, may be quite different, or they may vanish. With five 5f electrons plutonium's real moment is about 1 μB at most, and with six it is zero, so a larger spin here doesn't mean a larger real moment.", "Plutonium has no stable isotope, so this crystal is radioactive.", "r²SCAN+rVV10 can choose the wrong magnetic order, or give one to a crystal that really has none."], "caution": "Some of these results are doubtful; see the notes after them.", "values": {"formation_energy_eV_per_atom": -1.139, "energy_above_hull_meV_per_atom": 4, "cohesive_energy_eV_per_atom": 3.38, "band_gap_eV": 0.42, "gap_is_direct": false, "least_direct_gap_eV": 0.75, "density_g_per_cm3": 6.21, "volume_Å3_per_atom": 34.68, "magnetic_order": "ferromagnetic", "kind_of_order_is_decided_in_this_method": false, "net_moment_μB_per_formula_unit": 5.0, "formation_energy_with_spin_orbit_eV_per_atom": -1.117, "band_gap_with_spin_orbit_eV": 0.39, "dimensions_of_bonding": 3, "is_polar": false, "nearest_neighbours_Å": {"Cd–Te": 2.79, "Pu–Te": 3.16, "K–Te": 3.54}, "neighbours": {"K": "8 Te (2 at 3.54, 4 at 3.66 and 2 at 4.06 Å) and 2 Cd at 3.96 Å", "Cd": "4 Te (2 at 2.79 and 2 at 2.87 Å) [CdTe₄ tetrahedron, angles 104 to 112°]", "Pu": "6 Te (4 at 3.16 and 2 at 3.21 Å) [PuTe₆ octahedron, angles 86 to 94°]", "Te1": "2 Cd at 2.87 Å (104° apart), 2 Pu at 3.21 Å and 2 K at 3.54 Å", "Te2": "1 Cd at 2.79 Å, 2 Pu at 3.16 Å and 3 K (2 at 3.66 and 1 at 4.06 Å)"}, "shortest_distances_of_other_pairs_Å": {"Cd–Pu": 3.77}, "lowest_mixture_of_other_formulas": [{"formula": "KPuTe2", "space_group": "R-3m", "share_of_atoms": 0.667, "formation_energy_eV_per_atom": -1.457, "structure_is_from": "Alexandria"}, {"formula": "CdTe", "space_group": "F-43m", "share_of_atoms": 0.333, "formation_energy_eV_per_atom": -0.517, "structure_is_from": "the Materials Project"}], "energy_above_that_mixture_meV_per_atom": 4}, "structure": {"cell": {"a": 4.529, "b": 15.479, "c": 11.875}, "sites": [["K", "4c", 0, 0.2455, 0.25], ["Cd", "4c", 0, 0.5356, 0.25], ["Pu", "4a", 0, 0, 0], ["Te", "4c", 0, 0.9216, 0.25], ["Te", "8f", 0, 0.3642, 0.5546]], "relaxed_in": "r²SCAN+rVV10", "before_relaxation": {"source": "a calculated one from the Alexandria database", "space_group": "Cmcm", "cell": {"a": 4.567, "b": 15.947, "c": 11.881}, "sites": [["K", "4c", 0, 0.2436, 0.25], ["Cd", "4c", 0, 0.5328, 0.25], ["Pu", "4a", 0, 0, 0], ["Te", "4c", 0, 0.9222, 0.25], ["Te", "8f", 0, 0.3692, 0.5525]]}}, "notes_on_the_results": {"notes": ["Another state ties with parallel spins, which are shown by convention.", "Through its 4 Te, Cd shares edges with 4 Pu, and corners with 2 Cd (Cd–Te–Cd 104°). Through its 6 Te, Pu shares edges with 4 Cd and 2 Pu, and corners with 2 Pu (Pu–Te–Pu 136°). That count leaves out K.", "The magnetic order is undecided, since the lowest states are too close to rank with confidence.", "The gap depends on the order: in r²SCAN+rVV10 and on the same k-points, another state, with opposed spins and no net moment, has a gap that is 0.10 eV wider.", "The band gap is indirect, from Γ to the zone-boundary point k = (0.5, 0.5, 0). Both edges of the gap belong to the majority spin. The least direct gap within one spin lies at the zone-boundary point k = (0.5, 0.5, 0). Here k is in the reciprocal axes of the conventional cell.", "Spin–orbit coupling changes the gap by at most a third, and on average narrows the direct gaps by under a third of the least one, so the bands are taken not to be inverted by it.", "In r²SCAN+rVV10, a gap as narrow as this crystal's is often half the real one, or less."]}, "run_times": {"relaxation_and_ground_state": ["The learned potential PET-OMat, first guess at the structure, which DFT may not use (12 atoms): 7 s on 4 vCPUs (AMD EPYC).", "r²SCAN+rVV10 single point, 3 runs (12 atoms, spin-polarised): from 2.7 min to 3.8 min (both of those: 48 k-points, light settings) on 4 vCPUs (Intel Xeon), summing to 9.9 min.", "r²SCAN+rVV10 single point, 13 runs (spin-polarised): from 34 s (12 atoms, 48 k-points, light settings) to 7.5 min (48 atoms, 36 k-points, light settings) on 16 vCPUs (Intel Xeon), summing to 29 min.", "r²SCAN+rVV10 relaxation, 2 runs (spin-polarised): 6.5 min (24 atoms, 48 k-points, 2 steps) and 8.2 min (12 atoms, 81 k-points, 10 steps) on 16 vCPUs (Intel Xeon).", "r²SCAN+rVV10 single point with band energies, 3 runs (12 atoms, spin-polarised): from 80 s (48 k-points, bands at 12 k-points) to 2.3 min (96 k-points, bands at 82 k-points) on 16 vCPUs (Intel Xeon), summing to 5.5 min.", "r²SCAN+rVV10+SOC single point with band energies, 2 runs (12 atoms, 48 k-points): 7.3 min (bands at 12 k-points) and 18 min (with a search for the band edges over many further k-points) on 16 vCPUs (Intel Xeon).", "Together these used 21 vCPU-hours."]}}